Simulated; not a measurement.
{"formula": "Tl4Sn5S12", "space_group": "P-1", "property": "Bader charges", "method": {"name": "r²SCAN+rVV10, with Bader's analysis of the density", "program": "our DFT code", "known_error": "In our tests on over 100 crystals, our DFT code's and VASP's mean charges of an element differed by 0.01 e in the median, and by about 0.3 e at most, in perchlorates, where our DFT code's match a calculation with all the electrons."}, "notes": ["Sites are numbered by element in the order of the structure's list, and are given only where an element's atoms differ by 0.05 e or more.", "A Bader charge is not an oxidation state: in a salt it's usually smaller, and in an alloy it also counts how the atoms share the space.", "Our own script averages the atoms' charges, and gives any maximum of the density on a bond between two like atoms of a non-metal or metalloid to those atoms.", "The values leave out spin–orbit coupling.", "The remaining notes are on the crystal's structure and ground state.", "The gap in r²SCAN+rVV10 is typically 20 to 30% too narrow, by our tests."], "values": {"mean_charges_e": {"Tl": 0.65, "Sn": 1.64, "S": -0.9}, "charges_of_unlike_sites_e": {"Tl1": 0.65, "Tl2": 0.68, "Tl3": 0.66, "Tl4": 0.62, "Sn1": 1.68, "Sn2": 1.69, "Sn3": 1.69, "Sn4": 1.57, "Sn5": 1.58, "S1": -0.91, "S2": -0.9, "S3": -0.92, "S4": -0.93, "S5": -0.91, "S6": -0.86, "S7": -0.9, "S8": -0.92, "S9": -0.9, "S10": -0.87, "S11": -0.92, "S12": -0.89}, "mean_basin_volumes_Å3": {"Tl": 31.1, "Sn": 15.9, "S": 27.6}}, "structure": {"cell": {"a": 7.348, "b": 9.588, "c": 17.067, "alpha": 104.84, "beta": 89.98, "gamma": 112.2}, "sites": [["Tl", "2i", 0.0861, 0.364, 0.3891], ["Tl", "2i", 0.1241, 0.0174, 0.8525], ["Tl", "2i", 0.1906, 0.7286, 0.2946], ["Tl", "2i", 0.3909, 0.0239, 0.1472], ["Sn", "2i", 0.172, 0.069, 0.5859], ["Sn", "2i", 0.1895, 0.63, 0.9465], ["Sn", "2i", 0.3133, 0.3786, 0.0589], ["Sn", "2i", 0.3872, 0.5345, 0.7281], ["Sn", "2i", 0.4805, 0.1764, 0.4069], ["S", "2i", 0.0269, 0.8177, 0.4772], ["S", "2i", 0.0339, 0.827, 0.984], ["S", "2i", 0.1638, 0.5895, 0.0933], ["S", "2i", 0.1646, 0.0594, 0.3294], ["S", "2i", 0.1939, 0.6685, 0.8016], ["S", "2i", 0.2316, 0.2634, 0.7244], ["S", "2i", 0.2826, 0.3435, 0.2038], ["S", "2i", 0.3113, 0.9342, 0.6724], ["S", "2i", 0.3291, 0.4158, 0.9123], ["S", "2i", 0.3815, 0.5459, 0.5886], ["S", "2i", 0.4582, 0.173, 0.0094], ["S", "2i", 0.4892, 0.7952, 0.4503]], "relaxed_in": "r²SCAN+rVV10", "starting_structure": "a measured one from the Crystallography Open Database"}, "ground_state": {"method": "r²SCAN+rVV10", "program": "our DFT code", "energy_above_hull_meV_per_atom": 15, "magnetic_order": "none"}, "run_times": {"this_property": ["Our DFT code, r²SCAN+rVV10 single point with Bader charges (42 atoms, 40 k-points): 62 s on 16 vCPUs (AMD EPYC)."]}}